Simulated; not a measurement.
{"formula": "Sr3Pt5Al6", "space_group": "Pmmn", "property": "Bader charges", "method": {"name": "r²SCAN, with Bader's analysis of the density", "program": "our DFT code", "known_error": "In our tests on over 100 crystals, our DFT code's and VASP's mean charges of an element differed by 0.01 e in the median, and by about 0.3 e at most, in perchlorates, where our DFT code's match a calculation with all the electrons."}, "notes": ["Sites are numbered by element in the order of the structure's list, and are given only where an element's atoms differ by 0.05 e or more.", "A Bader charge is not an oxidation state: in a salt it's usually smaller, and in an alloy it also counts how the atoms share the space.", "Our own script averages the atoms' charges, and gives any maximum of the density on a bond between two like atoms of a non-metal or metalloid to those atoms.", "Electrons between the atoms, as in an electride, count as an atom's unless the density has a maximum there.", "The values leave out spin–orbit coupling."], "values": {"mean_charges_e": {"Sr": 1.39, "Pt": -2.86, "Al": 1.69}, "charges_of_unlike_sites_e": {"Pt1": -2.76, "Pt2": -2.9, "Pt3": -2.87, "Al1": 1.56, "Al2": 1.82, "Al3": 1.85, "Al4": 1.52}, "mean_basin_volumes_Å3": {"Sr": 18.3, "Pt": 35.9, "Al": 9.1}}, "structure": {"origin_choice": 2, "cell": {"a": 4.187, "b": 12.876, "c": 10.711}, "sites": [["Sr", "2a", 0.25, 0.25, 0.2388], ["Sr", "4e", 0.25, 0.594, 0.2516], ["Pt", "2a", 0.25, 0.25, 0.5992], ["Pt", "4e", 0.25, 0.1379, 0.9795], ["Pt", "4e", 0.25, 0.5762, 0.6442], ["Al", "2b", 0.25, 0.75, 0.0119], ["Al", "2b", 0.25, 0.75, 0.5225], ["Al", "4e", 0.25, 0.0775, 0.4904], ["Al", "4e", 0.25, 0.5522, 0.9187]], "relaxed_in": "r²SCAN", "starting_structure": "a calculated one from the Alexandria database"}, "ground_state": {"method": "r²SCAN", "program": "our DFT code", "energy_above_hull_meV_per_atom": 57, "magnetic_order": "none"}, "run_times": {"this_property": ["Our DFT code, r²SCAN single point with Bader charges (28 atoms, 162 k-points): 52 s on 16 vCPUs (Intel Xeon)."]}}